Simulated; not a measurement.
{"formula": "KMnClF2", "space_group": "P4/mmm", "property": "magnetic ground state among collinear orders", "method": {"name": "r²SCAN+U (U = 1.7 eV on Mn)", "program": "dft", "known_error": "On oxides and halides with a U in our tests, it told rightly whether a magnet has a net moment or is an antiferromagnet in 158 of 184, missed measured ordered moments by 0.3 μB on average, and gave an order to 10 of 11 that really have none. Its competing phases and elements may have used any of our builds. Put on one zero, their energies agreed within 0.13 meV per atom in nine of ten, but about one magnetic run in fifty ended in another state."}, "notes": ["The moments are spins alone, and a site's is that within a sphere whose radius is about 0.4 of its atom's shortest bond.", "In our tests on five chlorides and bromides, the gap in r²SCAN with a U was up to 1.5 eV too narrow. We have tested no fluoride, whose gap may be several eV too narrow."], "caution": "Some of these results are doubtful; see the notes after them.", "values": {"magnetic_order": "antiferromagnetic", "kind_of_order_is_decided_in_this_method": true, "net_moment_μB_per_formula_unit": 0.0, "site_moments_μB": {"Mn": [4.23, -4.23]}, "list_of_orders": [{"order": "the ground state's order (spins opposed in all of the Mn–Mn pairs at 4.24 Å and all at 5.09 Å)", "energy_meV_per_magnetic_atom": -32}, {"order": "spins opposed in half of the Mn–Mn pairs at 4.24 Å and all at 5.09 Å", "energy_meV_per_magnetic_atom": -25}, {"order": "spins opposed in all of the Mn–Mn pairs at 4.24 Å and none at 5.09 Å", "energy_meV_per_magnetic_atom": -17.3}, {"order": "spins opposed in none of the Mn–Mn pairs at 4.24 Å and all at 5.09 Å", "energy_meV_per_magnetic_atom": -16.9}, {"order": "parallel spins", "energy_meV_per_magnetic_atom": 0}]}, "structure": {"cell": {"a": 4.244, "c": 5.086}, "sites": [["K", "1a", 0, 0, 0], ["Mn", "1d", 0.5, 0.5, 0.5], ["Cl", "1c", 0.5, 0.5, 0], ["F", "2e", 0, 0.5, 0.5]], "relaxed_in": "r²SCAN+U (U = 1.7 eV on Mn)", "starting_structure": "a calculated one from the Alexandria database"}, "ground_state": {"method": "r²SCAN+U", "program": "dft", "energy_above_hull_meV_per_atom": 65}, "notes_on_the_results": {"notes": ["By their coarse meshes of k-points, the list's energies can be several meV off.", "Spins are opposed in all of the Mn–Mn pairs at 4.24 Å and in all at 5.09 Å. The spins form alternating (111) layers, 2.6 Å apart. The pairs that Cl or F bridges at over 140° are Mn–F–Mn at 4.24 Å (180°), all opposed; and Mn–Cl–Mn at 5.09 Å (180°), all opposed.", "This is the lowest state found from six collinear starts. The list's distances and energies, per Mn, are from rougher runs with fewer k-points, on the structure relaxed from parallel spins. With the full k-points, and relaxed only where that promised a gain, this state lies 32 meV per Mn below parallel spins. Relaxing this order promised next to no gain, so its structure is the one to which the parallel start relaxed. The list leaves out further states, from −9.1 up."]}}